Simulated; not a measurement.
{"series": "Wet etching by HF, with 1 further water molecule: Si–NH₂, with NH₂ or OH on the centre", "what_changes": "the number of OH groups on the centre", "about": "These values are gathered from the members' own records, and the series may have further members that aren't given here. A pair of members is compared in the methods that have both. The methods disagree on it if two put it in opposite orders, each by more than any stated margin, and it's otherwise too close to tell if one is within that margin. Signs are counted likewise. A percentage is null where the mean size is within the margin. Agreement between methods doesn't show that they're right.", "quantities": [{"quantity": "the free-energy barrier at 25 °C, in kJ/mol, as the largest rise from the separate reactants, their complex or an intermediate", "methods_and_checks": ["Each cluster is a free molecule, whose name gives the bond that breaks after a dash, or as atoms 1 and 2 of its SMILES, and one step's rate isn't a film's etch rate. The functionals' values are def2-TZVPD single points by PySCF 2.15.1, in SMD water unless another continuum is named, on B3LYP-D4's structures, which a learned potential proposed, and with B3LYP-D4's vibrations. Any CCSD(T) is Psi4 1.11's DLPNO, with MP2's correction to the basis limit and ωB97M-V's solvation. The separate reactants are the cluster alone, and the etchant with its waters, each at 1 mol/L but for water, which is pure. Every method's barrier is along the path whose top is the lowest found by ωB97M-V, though it may start from a minimum beside that path, and every method's highest free energy is on that same path, which needn't be the lowest by the other methods. These calculations missed their check against measurements. ωB97M-V's barriers are 13 kJ/mol (17%) off on average for molecules in water, and order 49 of 53 clearly different pairs rightly, but its differences are about as far off as the measured ones are large. Against films' etch rates it's 27 kJ/mol (30%) off for Si, Ge and their compounds, and 44 (54%) too low for metals' oxides. It orders only 24 of 35 clear pairs of films rightly, and wrongly makes nitride faster than silica in dilute HF, and Ge slower than Si in H₂O₂."], "members": [{"member": "Si(NH₂)₃–NH₂", "note": "Associative.", "ωB97M-V": 15.5, "PBE0-D3(BJ)": 23.1, "r²SCAN-D4": 18.4, "LC-ωPBE-D3(BJ)": 21.5, "CCSD(T)": 20.8, "ωB97M-V in C-PCM": 22.2}, {"member": "Si(OH)₃–NH₂", "note": "Associative. Its record lists a doubt.", "ωB97M-V": 31.1, "PBE0-D3(BJ)": 28.1, "r²SCAN-D4": 22.5, "LC-ωPBE-D3(BJ)": 30.5, "CCSD(T)": 39.8, "ωB97M-V in C-PCM": 33.7}], "agreement": {"margin": 4.0, "all methods": {"on_each_member's_sign": {"agree": 2, "disagree": 0}, "on_each_pair's_order": {"agree": 1, "disagree": 0}}, "PBE0-D3(BJ) against ωB97M-V": {"on_each_member's_sign": {"agree": 2, "disagree": 0}, "on_each_pair's_order": {"agree": 1, "disagree": 0}, "mean_difference": 2.3, "mean_absolute_difference_as_percent_of_the_mean_size": 22.7, "mean_absolute_difference_in_changes_between_members_as_percent_of_their_mean_size": 67.9}, "r²SCAN-D4 against ωB97M-V": {"on_each_member's_sign": {"agree": 2, "disagree": 0}, "on_each_pair's_order": {"agree": 1, "disagree": 0}, "mean_difference": -2.85, "mean_absolute_difference_as_percent_of_the_mean_size": 24.7, "mean_absolute_difference_in_changes_between_members_as_percent_of_their_mean_size": 73.7}, "LC-ωPBE-D3(BJ) against ωB97M-V": {"on_each_member's_sign": {"agree": 2, "disagree": 0}, "on_each_pair's_order": {"agree": 1, "disagree": 0}, "mean_difference": 2.7, "mean_absolute_difference_as_percent_of_the_mean_size": 14.2, "mean_absolute_difference_in_changes_between_members_as_percent_of_their_mean_size": 42.3}, "CCSD(T) against ωB97M-V": {"on_each_member's_sign": {"agree": 2, "disagree": 0}, "on_each_pair's_order": {"agree": 1, "disagree": 0}, "mean_difference": 7.0, "mean_absolute_difference_as_percent_of_the_mean_size": 30.0, "mean_absolute_difference_in_changes_between_members_as_percent_of_their_mean_size": 21.8}, "ωB97M-V in C-PCM against ωB97M-V": {"on_each_member's_sign": {"agree": 2, "disagree": 0}, "on_each_pair's_order": {"agree": 1, "disagree": 0}, "mean_difference": 4.65, "mean_absolute_difference_as_percent_of_the_mean_size": 20.0, "mean_absolute_difference_in_changes_between_members_as_percent_of_their_mean_size": 26.3}}}, {"quantity": "the path's highest free energy above the separate reactants at 25 °C, in kJ/mol", "methods_and_checks": ["Each cluster is a free molecule, whose name gives the bond that breaks after a dash, or as atoms 1 and 2 of its SMILES, and one step's rate isn't a film's etch rate. The functionals' values are def2-TZVPD single points by PySCF 2.15.1, in SMD water unless another continuum is named, on B3LYP-D4's structures, which a learned potential proposed, and with B3LYP-D4's vibrations. Any CCSD(T) is Psi4 1.11's DLPNO, with MP2's correction to the basis limit and ωB97M-V's solvation. The separate reactants are the cluster alone, and the etchant with its waters, each at 1 mol/L but for water, which is pure. Every method's barrier is along the path whose top is the lowest found by ωB97M-V, though it may start from a minimum beside that path, and every method's highest free energy is on that same path, which needn't be the lowest by the other methods. These calculations missed their check against measurements. ωB97M-V's barriers are 13 kJ/mol (17%) off on average for molecules in water, and order 49 of 53 clearly different pairs rightly, but its differences are about as far off as the measured ones are large. Against films' etch rates it's 27 kJ/mol (30%) off for Si, Ge and their compounds, and 44 (54%) too low for metals' oxides. It orders only 24 of 35 clear pairs of films rightly, and wrongly makes nitride faster than silica in dilute HF, and Ge slower than Si in H₂O₂."], "members": [{"member": "Si(NH₂)₃–NH₂", "ωB97M-V": 13.7, "PBE0-D3(BJ)": 17.2, "r²SCAN-D4": 9.8, "LC-ωPBE-D3(BJ)": 13.8, "CCSD(T)": 20.8, "ωB97M-V in C-PCM": 22.2}, {"member": "Si(OH)₃–NH₂", "ωB97M-V": 31.1, "PBE0-D3(BJ)": 28.1, "r²SCAN-D4": 19.2, "LC-ωPBE-D3(BJ)": 30.5, "CCSD(T)": 39.8, "ωB97M-V in C-PCM": 33.7}], "agreement": {"margin": 4.0, "all methods": {"on_each_member's_sign": {"agree": 2, "disagree": 0}, "on_each_pair's_order": {"agree": 1, "disagree": 0}}, "PBE0-D3(BJ) against ωB97M-V": {"on_each_member's_sign": {"agree": 2, "disagree": 0}, "on_each_pair's_order": {"agree": 1, "disagree": 0}, "mean_difference": 0.25, "mean_absolute_difference_as_percent_of_the_mean_size": 14.5, "mean_absolute_difference_in_changes_between_members_as_percent_of_their_mean_size": 37.4}, "r²SCAN-D4 against ωB97M-V": {"on_each_member's_sign": {"agree": 2, "disagree": 0}, "on_each_pair's_order": {"agree": 1, "disagree": 0}, "mean_difference": -7.9, "mean_absolute_difference_as_percent_of_the_mean_size": 35.3, "mean_absolute_difference_in_changes_between_members_as_percent_of_their_mean_size": 46.0}, "LC-ωPBE-D3(BJ) against ωB97M-V": {"on_each_member's_sign": {"agree": 2, "disagree": 0}, "on_each_pair's_order": {"agree": 1, "disagree": 0}, "mean_difference": -0.25, "mean_absolute_difference_as_percent_of_the_mean_size": 1.6, "mean_absolute_difference_in_changes_between_members_as_percent_of_their_mean_size": 4.0}, "CCSD(T) against ωB97M-V": {"on_each_member's_sign": {"agree": 2, "disagree": 0}, "on_each_pair's_order": {"agree": 1, "disagree": 0}, "mean_difference": 7.9, "mean_absolute_difference_as_percent_of_the_mean_size": 35.3, "mean_absolute_difference_in_changes_between_members_as_percent_of_their_mean_size": 9.2}, "ωB97M-V in C-PCM against ωB97M-V": {"on_each_member's_sign": {"agree": 2, "disagree": 0}, "on_each_pair's_order": {"agree": 1, "disagree": 0}, "mean_difference": 5.55, "mean_absolute_difference_as_percent_of_the_mean_size": 24.8, "mean_absolute_difference_in_changes_between_members_as_percent_of_their_mean_size": 33.9}}}, {"quantity": "the free energy of the whole reaction with the neutral reagent, between separate molecules with no explicit water at 25 °C, in kJ/mol", "methods_and_checks": ["Each cluster is a free molecule, whose name gives the bond that breaks after a dash, or as atoms 1 and 2 of its SMILES, and one step's rate isn't a film's etch rate. The functionals' values are def2-TZVPD single points by PySCF 2.15.1, in SMD water unless another continuum is named, on B3LYP-D4's structures, which a learned potential proposed, and with B3LYP-D4's vibrations. Any CCSD(T) is Psi4 1.11's DLPNO, with MP2's correction to the basis limit and ωB97M-V's solvation. The separate reactants are the cluster alone, and the etchant with its waters, each at 1 mol/L but for water, which is pure.", "Against eight measured equilibria, ωB97M-V's net reactions are 28 kJ/mol (109%) too favourable for the four in which HF replaces a borate's OH, and 6 (47%) off on average for the rest.", "Against the NBS tables (Wagman et al., J. Phys. Chem. Ref. Data 11, Suppl. 2, 1982), ωB97M-V in SMD hydrates a lone HF 14 kJ/mol (43%) too weakly, and a water 4 kJ/mol (16%) too strongly, which by itself makes the side with HF too high."], "members": [{"member": "Si(NH₂)₃–NH₂", "ωB97M-V": -97.4, "PBE0-D3(BJ)": -93.3, "r²SCAN-D4": -100.8, "LC-ωPBE-D3(BJ)": -94.6, "CCSD(T)": -95.3, "ωB97M-V in C-PCM": -98.0}, {"member": "Si(OH)₃–NH₂", "ωB97M-V": -78.5, "PBE0-D3(BJ)": -75.1, "r²SCAN-D4": -83.5, "LC-ωPBE-D3(BJ)": -74.2, "CCSD(T)": -80.0, "ωB97M-V in C-PCM": -81.8}], "agreement": {"margin": 4.0, "all methods": {"on_each_member's_sign": {"agree": 2, "disagree": 0}, "on_each_pair's_order": {"agree": 1, "disagree": 0}}, "PBE0-D3(BJ) against ωB97M-V": {"on_each_member's_sign": {"agree": 2, "disagree": 0}, "on_each_pair's_order": {"agree": 1, "disagree": 0}, "mean_difference": 3.75, "mean_absolute_difference_as_percent_of_the_mean_size": 4.3, "mean_absolute_difference_in_changes_between_members_as_percent_of_their_mean_size": 3.7}, "r²SCAN-D4 against ωB97M-V": {"on_each_member's_sign": {"agree": 2, "disagree": 0}, "on_each_pair's_order": {"agree": 1, "disagree": 0}, "mean_difference": -4.2, "mean_absolute_difference_as_percent_of_the_mean_size": 4.8, "mean_absolute_difference_in_changes_between_members_as_percent_of_their_mean_size": 8.5}, "LC-ωPBE-D3(BJ) against ωB97M-V": {"on_each_member's_sign": {"agree": 2, "disagree": 0}, "on_each_pair's_order": {"agree": 1, "disagree": 0}, "mean_difference": 3.55, "mean_absolute_difference_as_percent_of_the_mean_size": 4.0, "mean_absolute_difference_in_changes_between_members_as_percent_of_their_mean_size": 7.9}, "CCSD(T) against ωB97M-V": {"on_each_member's_sign": {"agree": 2, "disagree": 0}, "on_each_pair's_order": {"agree": 1, "disagree": 0}, "mean_difference": 0.3, "mean_absolute_difference_as_percent_of_the_mean_size": 2.0, "mean_absolute_difference_in_changes_between_members_as_percent_of_their_mean_size": 19.0}, "ωB97M-V in C-PCM against ωB97M-V": {"on_each_member's_sign": {"agree": 2, "disagree": 0}, "on_each_pair's_order": {"agree": 1, "disagree": 0}, "mean_difference": -1.95, "mean_absolute_difference_as_percent_of_the_mean_size": 2.2, "mean_absolute_difference_in_changes_between_members_as_percent_of_their_mean_size": 14.3}}}]}